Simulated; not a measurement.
{"material": "AlN with Sc on 25% of the cation sites, with the dopants filling whole columns along c, stress-free", "series": ["AlN with 12 Sc on cation sites, in a cell of 48 formula units, stress-free: the dopants' arrangement changes", "AlN with n Sc on cation sites, in a cell of 48 formula units, with the dopants filling whole columns along c, stress-free: the number n changes", "AlN with 12 X on cation sites, in a cell of 48 formula units, with the dopants filling whole columns along c, stress-free: the element X changes"], "method": "Plane-wave PAW DFT in our DFT code, with static nuclei, in a neutral periodic cell of 48 formula units, Al36Sc12N48. Structures were searched with the learned potential PET-MAD, which also proposed the steps, and relaxed on r²SCAN+rVV10's forces at the k-point (¼, ¼, ¼). Values in r²SCAN, PBEsol and LDA are each relaxed again in that functional, on its own lattice, and HSE06's are single points on the r²SCAN+rVV10 structures. Energies, gaps and charges are taken on four k-points that include Γ, after a search for lower electronic states, which also tries spin in the main method, and in the others if the gap is narrow. A gap is between the last filled and the first empty level there, a defect's included. The smooth cutoff is centred at 570 eV, or 510 eV in HSE06. The cell's size and c/a are free, and it keeps its hexagonal or cubic shape. Coordinations are Hoppe's effective ones, with their weighted bond lengths. The layered structure is the wurtzite's own cell, relaxed with each column's mean buckling held at zero, so it needn't be a minimum. Rock salt and zinc blende have a quasi-random arrangement of their own. Two cells' levels are lined up by the mean electrostatic potential at their N atoms. There is no vibrational, surface or interface energy.", "known_errors": ["The checks against measurements give mean differences, for r²SCAN+rVV10 unless another method is named. Our marks were set beforehand. A value's is in brackets, and changes between compositions or stresses have to be within 50% of their size, with 80% going the right way.", "The lattice constant a, against AlScN and GaScN films: 0.8% off on 13 values (mark 1%); the changes are 31% off; 9 of 9 go the right way. This met our marks.", "The ratio c/a, against AlScN, AlBN, GaScN and ZnMgO films: 0.9% off on 20 values (mark 1.5%); the changes are 33% off; 12 of 12 go the right way. This met our marks.", "The HSE06 gap, against AlScN, AlBN, AlYN and ZnMgO films: 12% off on 13 values (mark 10%); the changes are 39% off; 7 of 8 go the right way. This missed our marks.", "The dopant's share past which rock salt is lower than wurtzite, against where it first appears in films: 33% off on 4 values (mark 25%). This missed our marks. It's 49% against 35 to 40% in AlScN, 37% against 58% in ZnMgO, and 19% against 30% in AlCrN.", "Other dopants weren't checked, nor the effects of vacancies or strain.", "VASP's r²SCAN+rVV10 differs by 1% on 7 energies (of 339 meV per formula unit on average).", "In undoped crystals, on 33 energies (of 350 meV per formula unit on average), the differences from the RPA are 3% for r²SCAN+rVV10, 5% for r²SCAN, 9% for PBEsol, 6% for LDA and 4% for HSE06.", "A doped cell's stress-free phases are searched twice, the second time harder. So a lower form may remain.", "Another quasi-random arrangement of the dopants changed 36 energies between phases by 5% on average, and 27 meV per formula unit at most."], "energy_over_the_wurtzite_phase_meV_per_formula_unit": {"layered hexagonal (held flat)": {"r²SCAN+rVV10": 137.1, "r²SCAN": 147.5, "PBEsol": 97.8, "LDA": 91.0, "HSE06": 132.9, "methods_agree_on_the_sign": "yes"}, "rock salt": {"r²SCAN+rVV10": 169.0, "r²SCAN": 213.7, "PBEsol": 84.3, "LDA": 63.4, "HSE06": 171.3, "methods_agree_on_the_sign": "yes"}, "zinc blende": {"r²SCAN+rVV10": 111.1, "r²SCAN": 110.2, "PBEsol": 103.2, "LDA": 106.5, "HSE06": 114.6, "methods_agree_on_the_sign": "yes"}}, "lowest_of_these": {"r²SCAN+rVV10": "wurtzite", "r²SCAN": "wurtzite", "PBEsol": "wurtzite", "LDA": "wurtzite", "HSE06": "wurtzite"}, "changes": {"from": "AlN with Sc on 25% of the cation sites, stress-free", "the wurtzite phase's own energy, in meV per formula unit": {"r²SCAN+rVV10": -11.3, "r²SCAN": -11.3, "PBEsol": -9.8, "LDA": -10.0, "HSE06": -11.0, "methods_agree_on_the_sign": "yes"}, "the layered hexagonal (held flat) phase's energy over the wurtzite phase's, in meV per formula unit": {"r²SCAN+rVV10": 25.5, "r²SCAN": 25.2, "PBEsol": 23.0, "LDA": 24.6, "HSE06": 23.2, "methods_agree_on_the_sign": "yes"}, "the rock salt phase's energy over the wurtzite phase's, in meV per formula unit": {"r²SCAN+rVV10": 11.3, "r²SCAN": 11.3, "PBEsol": 9.8, "LDA": 10.0, "HSE06": 11.0, "methods_agree_on_the_sign": "yes"}, "the zinc blende phase's energy over the wurtzite phase's, in meV per formula unit": {"r²SCAN+rVV10": 11.3, "r²SCAN": 11.3, "PBEsol": 9.8, "LDA": 10.0, "HSE06": 10.9, "methods_agree_on_the_sign": "yes"}, "the wurtzite phase's gap, in eV": {"r²SCAN+rVV10": -0.08, "r²SCAN": -0.1, "PBEsol": -0.04, "LDA": -0.04, "HSE06": -0.05, "methods_agree_on_the_sign": "yes"}, "the wurtzite phase's last filled and first empty levels, in eV": {"HSE06": [0.0, -0.05]}}, "phases": {"wurtzite": {"search": "PET-MAD relaxed 51 starts, of which 51 kept this phase, and r²SCAN+rVV10 refined 2.", "r²SCAN+rVV10": {"a_A": 3.22, "c_A": 4.999, "c_over_a": 1.553, "mean_u": 0.3909, "least_and_most_buckling_of_a_column_A": [0.33, 0.63], "volume_per_cation_site_A3": 22.44, "by_element": {"Al": {"coordination": 4.0, "bond_A": 1.9, "bader_charge_e": 2.5}, "Sc": {"coordination": 4.0, "bond_A": 2.074, "bader_charge_e": 1.89}, "N": {"coordination": 3.8, "bond_A": 1.929, "bader_charge_e": -2.34}}}, "r²SCAN": {"a_A": 3.223, "c_A": 5.011}, "PBEsol": {"a_A": 3.226, "c_A": 4.994}, "LDA": {"a_A": 3.201, "c_A": 4.947}, "gap_eV": {"r²SCAN+rVV10": 3.85, "r²SCAN": 3.87, "PBEsol": 3.39, "LDA": 3.36, "HSE06": 4.76}}, "layered hexagonal (held flat)": {"r²SCAN+rVV10": {"a_A": 3.384, "c_A": 4.283, "c_over_a": 1.266, "mean_u": 0.5, "least_and_most_buckling_of_a_column_A": [0.0, 0.0], "volume_per_cation_site_A3": 21.24, "by_element": {"Al": {"coordination": 4.5, "bond_A": 1.964, "bader_charge_e": 2.51}, "Sc": {"coordination": 4.9, "bond_A": 2.098, "bader_charge_e": 1.89}, "N": {"coordination": 4.5, "bond_A": 1.994, "bader_charge_e": -2.36}}}, "r²SCAN": {"a_A": 3.388, "c_A": 4.29}, "PBEsol": {"a_A": 3.391, "c_A": 4.275}, "LDA": {"a_A": 3.365, "c_A": 4.236}, "gap_eV": {"r²SCAN+rVV10": 1.81, "r²SCAN": 1.83, "PBEsol": 1.42, "LDA": 1.35, "HSE06": 2.66}, "last_filled_and_first_empty_levels'_shifts_from_the_wurtzite_phase_eV": {"HSE06": [1.42, -0.69]}}, "rock salt": {"search": "PET-MAD relaxed 51 starts, of which 51 kept this phase, and r²SCAN+rVV10 refined 2.", "r²SCAN+rVV10": {"a_A": 4.17, "volume_per_cation_site_A3": 18.12, "by_element": {"Al": {"coordination": 5.9, "bond_A": 2.055, "bader_charge_e": 2.53}, "Sc": {"coordination": 5.9, "bond_A": 2.152, "bader_charge_e": 1.89}, "N": {"coordination": 5.8, "bond_A": 2.075, "bader_charge_e": -2.37}}}, "r²SCAN": {"a_A": 4.175}, "PBEsol": {"a_A": 4.171}, "LDA": {"a_A": 4.136}, "gap_eV": {"r²SCAN+rVV10": 2.16, "r²SCAN": 2.18, "PBEsol": 1.67, "LDA": 1.61, "HSE06": 2.98}, "last_filled_and_first_empty_levels'_shifts_from_the_wurtzite_phase_eV": {"HSE06": [1.1, -0.68]}}, "zinc blende": {"search": "PET-MAD relaxed 51 starts, of which 51 kept this phase, and r²SCAN+rVV10 refined 2.", "r²SCAN+rVV10": {"a_A": 4.49, "volume_per_cation_site_A3": 22.63, "by_element": {"Al": {"coordination": 4.0, "bond_A": 1.907, "bader_charge_e": 2.48}, "Sc": {"coordination": 4.0, "bond_A": 2.065, "bader_charge_e": 1.87}, "N": {"coordination": 3.9, "bond_A": 1.933, "bader_charge_e": -2.33}}}, "r²SCAN": {"a_A": 4.496}, "PBEsol": {"a_A": 4.494}, "LDA": {"a_A": 4.458}, "gap_eV": {"r²SCAN+rVV10": 3.41, "r²SCAN": 3.44, "PBEsol": 2.91, "LDA": 2.91, "HSE06": 4.19}, "last_filled_and_first_empty_levels'_shifts_from_the_wurtzite_phase_eV": {"HSE06": [-0.19, -0.76]}}}, "r²SCAN+rVV10_structure_of_the_wurtzite_phase": {"cell_A": [[9.66, 0.0, 0.0], [0.0, 11.154, 0.0], [0.0, 0.0, 9.999]], "fractional_positions": {"Al": "0.9944 0.0005 0.0013; 0.1590 0.2499 0.0000; 0.9993 0.1625 0.2507; 0.1605 0.4127 0.2516; 0.9944 0.0005 0.5013; 0.1590 0.2499 0.5000; 0.9993 0.1625 0.7507; 0.1605 0.4127 0.7516; 0.9988 0.5028 0.0019; 0.1568 0.7555 0.0018; 0.0025 0.6720 0.2505; 0.1576 0.9205 0.2517; 0.9988 0.5028 0.5019; 0.1568 0.7555 0.5018; 0.0025 0.6720 0.7505; 0.1576 0.9205 0.7517; 0.5048 0.2420 0.0015; 0.3283 0.1671 0.2509; 0.5048 0.2420 0.5015; 0.3283 0.1671 0.7509; 0.5042 0.7572 0.0025; 0.5038 0.9242 0.2517; 0.5042 0.7572 0.5025; 0.5038 0.9242 0.7517; 0.6729 0.9979 0.0011; 0.8328 0.2436 0.0016; 0.6692 0.1558 0.2503; 0.6729 0.9979 0.5011; 0.8328 0.2436 0.5016; 0.6692 0.1558 0.7503; 0.6724 0.4992 0.0049; 0.8387 0.7537 0.0020; 0.8380 0.9199 0.2507; 0.6724 0.4992 0.5049; 0.8387 0.7537 0.5020; 0.8380 0.9199 0.7507", "Sc": "0.3311 0.0007 0.9939; 0.5041 0.4036 0.2470; 0.3311 0.0007 0.4939; 0.5041 0.4036 0.7470; 0.3289 0.4968 0.9952; 0.3281 0.6755 0.2441; 0.3289 0.4968 0.4952; 0.3281 0.6755 0.7441; 0.8426 0.4116 0.2468; 0.8426 0.4116 0.7468; 0.6712 0.6750 0.2465; 0.6712 0.6750 0.7465", "N": "0.9990 0.0031 0.1914; 0.1614 0.2484 0.1916; 0.9980 0.1637 0.4417; 0.1475 0.4096 0.4397; 0.9990 0.0031 0.6914; 0.1614 0.2484 0.6916; 0.9980 0.1637 0.9417; 0.1475 0.4096 0.9397; 0.0143 0.5110 0.1899; 0.1521 0.7628 0.1897; 0.9985 0.6661 0.4412; 0.1491 0.9145 0.4405; 0.0143 0.5110 0.6899; 0.1521 0.7628 0.6897; 0.9985 0.6661 0.9412; 0.1491 0.9145 0.9405; 0.3284 0.0006 0.2104; 0.5013 0.2252 0.1892; 0.3302 0.1823 0.4403; 0.5148 0.4077 0.4596; 0.3284 0.0006 0.7104; 0.5013 0.2252 0.6892; 0.3302 0.1823 0.9403; 0.5148 0.4077 0.9597; 0.3241 0.4920 0.2077; 0.4998 0.7683 0.1891; 0.3312 0.6821 0.4587; 0.5150 0.9162 0.4400; 0.3241 0.4920 0.7077; 0.4998 0.7683 0.6891; 0.3312 0.6821 0.9587; 0.5150 0.9162 0.9400; 0.6715 0.9958 0.1915; 0.8325 0.2325 0.1907; 0.6691 0.1616 0.4412; 0.8358 0.4133 0.4607; 0.6715 0.9958 0.6915; 0.8325 0.2325 0.6907; 0.6691 0.1616 0.9412; 0.8358 0.4133 0.9607; 0.6710 0.5003 0.1928; 0.8494 0.7605 0.1903; 0.6696 0.6675 0.4607; 0.8344 0.9169 0.4417; 0.6710 0.5003 0.6928; 0.8494 0.7605 0.6903; 0.6696 0.6675 0.9607; 0.8344 0.9169 0.9417"}}, "run_times": ["one phase's search with PET-MAD, and its r²SCAN+rVV10 relaxations in our DFT code, 4 runs (96 atoms): 105 to 250 s each on 8 vCPUs (AMD EPYC).", "one phase's search with PET-MAD, and its r²SCAN+rVV10 relaxations in our DFT code, 2 runs (96 atoms): 119 to 142 s each on 4 vCPUs (AMD EPYC).", "one route's r²SCAN+rVV10 relaxations and elastic bands in our DFT code, with starts and steps from PET-MAD (96 atoms): 992 s on 8 vCPUs (Intel Xeon).", "r²SCAN+rVV10 single points in our DFT code, with a search for lower electronic states and Bader charges (96 atoms): 244 s on 16 vCPUs (AMD EPYC 9R45).", "the phases, bands and saddle relaxed again in r²SCAN, in our DFT code, with steps from PET-MAD (96 atoms): 887 s on 8 vCPUs (AMD EPYC).", "r²SCAN single points in our DFT code, with a search for lower electronic states (96 atoms): 143 s on 16 vCPUs (AMD EPYC).", "the phases, bands and saddle relaxed again in PBEsol, in our DFT code, with steps from PET-MAD (96 atoms): 440 s on 8 vCPUs (AMD EPYC).", "PBEsol single points in our DFT code, with a search for lower electronic states (96 atoms): 80 s on 16 vCPUs (Intel Xeon).", "the phases, bands and saddle relaxed again in LDA, in our DFT code, with steps from PET-MAD (96 atoms): 456 s on 8 vCPUs (Intel Xeon).", "LDA single points in our DFT code, with a search for lower electronic states (96 atoms): 62 s on 16 vCPUs (Intel Xeon).", "HSE06 single points in our DFT code, with a search for lower electronic states (96 atoms): 33 s on one H100."]}